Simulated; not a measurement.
{"step": "HCOOH* → HCO* + OH*", "covered_by": "CH2CHCH2*, 3 in the cell, or 2.8 a nm²", "face": "Rh(211)", "about": "Part of a network of reactions for the thermal atomic layer deposition of Rh on itself. The slab was cut from the crystal at rev-vdW-DF2's lattice (a = 3.811 Å), and is 8.4 Å thick, with its lowest 50% of atoms held. It has (111) terraces three atoms wide, between (100) steps. In rev-vdW-DF2's tests of this slab with Cl, CO and an adatom, a finer k-mesh than the energies' moved an energy of adsorption by up to 0.02 eV (1.3%), a wider cell (where the site was the same) by 0.006 eV (0.4%), and more held layers by 0.03 eV (1.7%), where the percentages are of those energies' mean size. The clean slab has no moment in rev-vdW-DF2, but r²SCAN+rVV10 has a magnetic state that is 2 meV an atom lower, which isn't used.", "method": "Plane-wave PAW DFT in our DFT code. rev-vdW-DF2 made the structures and vibrations, from starts that learned potentials proposed, and r²SCAN+rVV10, optB88-vdW and RPBE are single points on those structures. optB88-vdW is close kin to rev-vdW-DF2, so their agreement shows little. RPBE has no dispersion, so it binds large fragments too weakly, to the slab and to each other. A star marks what is adsorbed. Energies are electronic, with no zero-point energy unless they say so. PET-MAD ran with D3 dispersion. The slab is Rh72, with its lowest 36 atoms held, in a cell of 1.07 nm² by 25 Å, with a dipole correction. Its k-mesh is 2×2 shifted for structures and 3×3 for energies, which are extrapolated from a Gaussian smearing of 0.2 eV. Each energy had a search for lower electronic states. rev-vdW-DF2's also tested for a magnet, and the other methods have spin only where it found one. In a bond or a structure the slab's atoms are marked (s) and the layer's (l), and z is from the slab's highest atom under the layer alone. Atoms count as bonded within 1.22 times the sum of their covalent radii plus 0.1 Å, and hollows of different stacking aren't told apart. Wavenumbers are with the slab held still, so by the reduced mass the stretch of a bond to one of its atoms is too low, by up to about half where that atom is much the lighter. The layer is held still too, so the stretch of a heavy atom's bond to one of its light atoms can be several times too low. The layer's copies are spectators, and whatever the equation names is added to them. Every structure has that same count, which stay whole on the slab but are arranged anew, and its energy is taken against the layer alone, as its own search arranged it, which needn't be the lowest way. What is added can squeeze the spectators into the rest of a small cell, which can cost more than on a wide face at this coverage. Only a metal atom that is added, bare or in a complex, may bond to spectators, and not if one of its ligands is their like. Any other bond to one counts as another species, and so as another step. Whether such a layer would form, or last at a process's temperature, isn't tested here. Each reactant and product is at its lowest found, in a cell of its own with the whole layer.", "the_layer_alone_in_rev-vdW-DF2": {"copies_by_their_bonds": {"C to 1 Rh (×3)": 3}}, "search": "The learned potential PET-MAD began 18 scans and 40 guesses with the bonds half made, tried tops in 64 further arrangements of the spectators, and refined the lowest. DFT tried 3 of its lowest paths, and a lower one may exist. Moves between sites, of the spectators too, are taken to be faster than the step.", "known_errors": ["Against 15 barriers of small molecules on Ru, Rh, Ir and NiAl, derived from measurements (three are those of functionals that match molecular beams, one of them RPBE), the mean absolute error was 0.41 eV (46% of the mean size) in rev-vdW-DF2, 0.50 (55%) in r²SCAN+rVV10, 0.35 (39%) in optB88-vdW and 0.16 (18%) in RPBE. On average rev-vdW-DF2 put the 7 from the gas 0.56 eV (77%) too low, the 5 splittings on the surface 0.29 eV (31%) too low and the 3 recombinations 0.28 eV (22%) too high. In rev-vdW-DF2, 29 differences between them of over 0.2 eV (0.87 on average) were 58% off, and 86% had the right sign. So rev-vdW-DF2 missed our pass mark (0.2 eV and 25%, with differences under 50% off and 85% right in sign). RPBE met it. Trends between faces are barely tested. No measured case had a halogen, a precursor or a large ligand, or was on Mo or a silicide.", "That check is of clean faces. Among spectators only two values were checked, water's binding among O on Ru and CO's barrier to burning among O on Rh (with 0.44 of a layer, against the measured 0.5), and the mean absolute error was 0.18 eV (20% of the mean size) in rev-vdW-DF2, 0.33 (37%) in r²SCAN+rVV10, 0.18 (21%) in optB88-vdW and 0.27 (30%) in RPBE. These are too few for a pass.", "A lower arrangement may exist. A fragment that is no step's reactant has seldom had such a start.", "Of 161 random states and tops on covered faces, a search twice as long from another seed found one lower by over 0.1 eV for 29 (18%), by 1.12 eV at most, and only a higher one for 25. It found one for 1 of the 2 that had none.", "In 14 random cases with no spin in the narrower cells, VASP's r²SCAN+rVV10 gave the saddles' heights over their two ends within 0.008 eV of this program's on average (1.0% of their mean size), and 0.04 eV at worst."], "outcome": "The top is a saddle that was converged on DFT's forces, with a negative curvature along its mode. DFT relaxations from its two sides gave the structures before and after it. Those could stop at 0.05 eV/Å, so either may be a shelf and no true minimum.", "top_above_the_reactants_eV": {"covered": {"rev-vdW-DF2": 0.53, "r²SCAN+rVV10": 0.52, "optB88-vdW": 0.5, "RPBE": 0.8, "range": "0.30 eV, 51% of their mean size (0.03 eV without RPBE)"}, "clean": {"rev-vdW-DF2": 0.65, "r²SCAN+rVV10": 0.61, "optB88-vdW": 0.64, "RPBE": 0.89}}, "top_above_the_free_molecule_eV": {"covered": {"rev-vdW-DF2": -0.05, "r²SCAN+rVV10": -0.27, "optB88-vdW": -0.16, "RPBE": 1.16, "range": "1.43 eV, 349% of their mean size (0.22 eV without RPBE)", "signs": "differ, but only by RPBE's"}, "clean": {"rev-vdW-DF2": -0.35, "r²SCAN+rVV10": -0.59, "optB88-vdW": -0.39, "RPBE": 0.51}}, "top_above_the_products_eV": {"covered": {"rev-vdW-DF2": 0.94, "r²SCAN+rVV10": 1.07, "optB88-vdW": 0.89, "RPBE": 0.85, "range": "0.22 eV, 23% of their mean size (0.18 eV without RPBE)"}, "clean": {"rev-vdW-DF2": 1.19, "r²SCAN+rVV10": 1.41, "optB88-vdW": 1.08, "RPBE": 0.95}}, "reaction_energy_eV": {"covered": {"rev-vdW-DF2": -0.41, "r²SCAN+rVV10": -0.55, "optB88-vdW": -0.4, "RPBE": -0.05, "range": "0.50 eV, 142% of their mean size (0.15 eV without RPBE)", "signs": "agree"}, "clean": {"rev-vdW-DF2": -0.54, "r²SCAN+rVV10": -0.8, "optB88-vdW": -0.45, "RPBE": -0.06}}, "rise_of_the_top_from_the_clean_face_eV": {"rev-vdW-DF2": 0.29, "r²SCAN+rVV10": 0.31, "optB88-vdW": 0.23, "RPBE": 0.65, "range": "0.42 eV, 114% of their mean size (0.08 eV without RPBE)", "signs": "agree"}, "rates": {"about": "By transition-state theory, at kT/h over the highest in free energy of the top and the two sides, with no tunnelling, diffusion or count of equivalent paths. Where two fragments meet, a constant is per site, and is to be multiplied by both coverages. The adsorbate's atoms vibrate harmonically on a rigid slab, with imaginary modes and those under 50 cm⁻¹ raised to that, which understates the entropy of what is loosely bound. They leave out the layer's own vibrations and the entropy of its arrangements.", "°C": [200, 300, 400], "forward": {"rev-vdW-DF2_zero_point_change_to_the_top_eV": -0.05, "rev-vdW-DF2_prefactor_over_the_top_at_300_°C_per_s": "6.3e+11", "log10_rate_constant_per_s": {"rev-vdW-DF2": [6.7, 7.6, 8.3], "r²SCAN+rVV10": [6.8, 7.7, 8.4], "optB88-vdW": [7.0, 7.9, 8.5], "RPBE": [3.8, 5.3, 6.3], "range": [3.2, 2.6, 2.2], "range_without_RPBE": [0.3, 0.3, 0.2]}}, "backward": {"rev-vdW-DF2_zero_point_change_to_the_top_eV": 0.0, "rev-vdW-DF2_prefactor_over_the_top_at_300_°C_per_s": "7.5e+12", "log10_rate_constant_per_s": {"rev-vdW-DF2": [2.8, 4.5, 5.8], "r²SCAN+rVV10": [1.5, 3.5, 4.9], "optB88-vdW": [3.3, 5.0, 6.2], "RPBE": [3.8, 5.4, 6.5], "range": [2.3, 1.9, 1.6], "range_without_RPBE": [1.8, 1.5, 1.3]}}, "from_the_gas": {"about": "Of an ideal gas that is trapped at every collision, and then either leaves or takes this step, on 15 sites a nm². It assumes a free way to where the path begins, which may be a ready hole in the layer, so the real chance may be orders of magnitude lower.", "collisions_per_site_and_s_at_10_Pa": [12000.0, 11000.0, 10000.0], "log10_chance_per_collision_if_the_way_in_is_free": {"rev-vdW-DF2": [-3.8, -3.9, -3.9], "r²SCAN+rVV10": [-1.5, -2.0, -2.3], "optB88-vdW": [-2.7, -3.0, -3.1], "RPBE": [-16.8, -14.6, -13.0], "range": [15.3, 12.6, 10.7], "range_without_RPBE": [2.3, 1.9, 1.6]}}}, "in_rev-vdW-DF2": {"apart": {"HCOOH*": "O to 1 Rh", "HCO*": "C to 3 Rh; O to 1 Rh", "OH*": "O to 2 Rh"}, "along_the_path": {"before": {"eV_against_the_top_on_the_structures_mesh": -0.21, "parting_C2–O4_Å": 1.48, "bonded": "O to 1 Rh (×2); C to 1 Rh"}, "top": {"eV_against_the_top_on_the_structures_mesh": 0.0, "parting_C2–O4_Å": 1.98, "bonded": "O to 1 Rh (×2); C to 1 Rh"}, "after": {"eV_against_the_top_on_the_structures_mesh": -0.18, "parting_C2–O4_Å": 3.07, "bonded": "O to 1 Rh (×2); C to 1 Rh"}}, "at_the_top": {"bonds_to_the_slab_Å": {"O1–Rh(s)": [2.13], "C2–Rh(s)": [1.99], "O4–Rh(s)": [2.08]}, "own_bonds_Å": {"O1–C2": 1.27, "C2–H3": 1.11, "O4–H5": 0.98}, "bader_charge_e": -0.65, "bader_charges_e": {"O1": -1.08, "C2": 0.77, "H3": 0.08, "O4": -0.94, "H5": 0.52}, "work_function_eV": {"the_layer_alone": 4.25, "with_it": 4.37}, "wavenumbers_cm-1": "261i 114 155 195 322 376 388 527 683 751 881 1146 1331 2893 3571", "to_the_nearest_spectators_Å": ["H3–H(l) 2.40", "O1–H(l) 2.43", "C2–H(l) 2.94"], "structure_Å": "O1 0.00 0.00 1.95; C2 -1.20 0.35 1.73; H3 -1.87 0.57 2.58; O4 -2.13 -1.35 1.34; H5 -1.43 -1.96 1.65; Rh(s) 0.64 -0.34 -0.05; Rh(s) -1.52 1.26 -0.01; Rh(s) -1.85 -1.23 -0.72; H(l) -2.25 2.93 2.39; H(l) 2.28 -0.75 2.38; H(l) 0.36 2.73 1.00"}}, "notes": ["In RPBE the reactant lies above the free molecule at this structure, so barriers and rates from that state mean little there."], "doubts": ["The barrier to getting through the layer from the gas has no estimate here, and may be what limits this step.", "Some of these results are doubtful; see the notes after them."], "notes_on_the_results": {"doubts": ["In rev-vdW-DF2 1 of 5 starts of HCO* didn't stay as they were. The lowest of those became CO* + H*, 0.65 eV below the given state, which may be short-lived."]}, "run_times": ["a search for a fragment's layers with the learned potential PET-MAD (152 atoms): 5,100 s on 16 vCPUs (AMD EPYC).", "anneals by molecular dynamics, and relaxations with a learned potential, and not DFT (96 atoms): 37 s on one shared H100.", "relaxations with a learned potential, and not DFT (96 atoms): 2 s on one shared H100.", "rev-vdW-DF2 relaxation of a slab in our DFT code, 5 runs (96 atoms): 125 to 557 s each on 16 vCPUs (AMD EPYC, Intel Xeon).", "rev-vdW-DF2 single point on a slab in our DFT code, with a search for lower electronic states, 4 runs (96 to 101 atoms): 27 to 535 s each on 16 vCPUs (AMD EPYC).", "a search for a fragment's poses with the learned potential PET-MAD (77 atoms): 394 s on 16 vCPUs (AMD EPYC).", "a search for a step's saddles with the learned potential PET-MAD, 2 runs (77 to 101 atoms): 1,199 to 1,252 s each on 16 vCPUs (AMD EPYC, Intel Xeon).", "a search for a fragment's poses among spectators with the learned potential PET-MAD (101 atoms): 558 s on 16 vCPUs (Intel Xeon).", "rev-vdW-DF2 search for a saddle and its ends in our DFT code, with the learned potential PET-MAD choosing the steps (101 atoms): 1,866 s on 16 vCPUs (Intel Xeon).", "r²SCAN+rVV10 single point on a slab in our DFT code, with a search for lower electronic states, 2 runs (96 to 101 atoms): 158 to 517 s each on 16 vCPUs (AMD EPYC, Intel Xeon).", "optB88-vdW single point on a slab in our DFT code, with a search for lower electronic states, 2 runs (96 to 101 atoms): 74 to 161 s each on 16 vCPUs (Intel Xeon).", "RPBE single point on a slab in our DFT code, with a search for lower electronic states, 2 runs (96 to 101 atoms): 59 to 71 s each on 16 vCPUs (AMD EPYC, Intel Xeon).", "rev-vdW-DF2 force constants of an adsorbate by finite differences in our DFT code (101 atoms): 759 s on 16 vCPUs (Intel Xeon)."]}